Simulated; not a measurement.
{"formula": "Ga7Se10", "space_group": "R32", "property": "point defect", "of": {"defect": "Br on Se's site", "site": ["Se", "9d", 0.5861, 0, 0]}, "method": {"name": "r²SCAN+rVV10 supercell at one k-point, searched from several starting structures in PBEsol, corrected for its size, and set against HSE06's band edges", "program": "VASP 6.6.1, with our DFT code for the band edges and the permittivity, and pydefect 0.10.1 for the correction"}, "notes": ["Charges from +1 to −1 were calculated, in a supercell of 68 atoms whose images lie 13.3 Å apart. There, at one mean-value k-point, away from Γ, VASP relaxed twelve defect structures with PBEsol, and then, with r²SCAN+rVV10, the best at each charge that the defect held. A relaxation stops, often at its first step in the second functional, once it is predicted to gain under 4 meV more in the first or 8 meV in the second, and that gain is counted. One that runs out of steps may have up to 50 meV left. The size correction (after Kumagai and Oba) uses a static permittivity of 9.0 to 11.2 by axis. Of three sites it is on the one that is lowest at a charge of +1, by 0.52 and 0.74 eV in PBEsol. Its other charges were started only there, and on another site its levels may differ. Of the five sites that Se has, only three were calculated.", "The remaining notes are on the crystal's structure and ground state.", "The gap in r²SCAN+rVV10 is typically 20 to 30% too narrow, by our tests."], "caution": "Some of these results are doubtful; see the notes after them.", "values": {"host_band_gap_eV": 2.55, "stable_charges": [1, -1], "further_charges_may_be_stable": true, "transition_levels": [{"charges": "+1/-1", "above_valence_band_eV": 1.83, "below_conduction_band_eV": 0.72}], "formation_energy_with_fermi_level_at_valence_band_top_eV": {"+1": -0.56, "0": 1.29, "-1": 3.11}, "formation_energy_with_fermi_level_in_mid_gap_eV": 0.72, "growth_for_these_energies": {"favours_the_defect": "most", "chemical_potentials_from_elements_at_0_K_eV": {"Br": -1.16, "Se": -0.77}, "in_equilibrium_with": ["solid GaSe from the Materials Project", "solid Ga₂Se₃ from the Materials Project", "solid Ga₃Se₃Br (structure by analogy)"]}, "capture_of_a_carrier": {"charge_before": -1, "captures": "hole", "zero_phonon_line_eV": 1.82, "relaxation_energy_eV": 0.66, "mean_phonon_energy_meV": 16, "huang_rhys_factor": 41.3, "classical_barrier_to_nonradiative_capture_eV": 0.51, "emission_peak_if_radiative_eV": 1.16, "emission_width_at_300_K_eV": 0.44}}, "structure": {"cell": {"a": 13.298, "c": 16.694}, "sites": [["Ga", "6c", 0, 0, 0.0733], ["Ga", "18f", 0.0047, 0.4179, 0.7494], ["Ga", "18f", 0.0794, 0.1938, 0.2713], ["Se", "6c", 0, 0, 0.3306], ["Se", "9d", 0.5861, 0, 0], ["Se", "9e", 0.1749, 0, 0.5], ["Se", "18f", 0.0311, 0.465, 0.393], ["Se", "18f", 0.0557, 0.8648, 0.1311]], "relaxed_in": "r²SCAN+rVV10", "starting_structure": "a guess, made by putting other elements into another crystal's structure, and relaxing or resizing it with learned potentials"}, "ground_state": {"method": "r²SCAN+rVV10", "program": "our DFT code", "energy_above_hull_meV_per_atom": 3, "magnetic_order": "none"}, "notes_on_the_results": {"notes": ["Aligned by the mean electrostatic potential, HSE06's valence-band top lies 0.31 eV below r²SCAN+rVV10's, and its conduction-band bottom 0.25 eV above r²SCAN+rVV10's, whose gap is 1.99 eV with the supercell's settings. Unless it is said below, a deep level stays put while those edges move, so its depth changes by that edge's shift.", "The level (+1/−1) takes more than one electron at once, but there the charge 0 lies 0.01 eV higher, so near that a negative U isn't shown.", "At a charge of +1, it has 2 Ga at 2.50 Å, where Se had 2 Ga at 2.36 Å. At a charge of −1, it has 2 Ga at 2.37 to 2.87 Å, where Se had 2 Ga at 2.36 Å, and lies 0.7 Å off the site.", "These energies put the crystal 3 meV per atom above its competing phases of other formulas, which is within the functional's error, so it is taken as level with them, which narrows the chemical potentials' range or fixes them.", "At a charge of −1 the defect can capture a hole from the valence-band top, which frees 1.82 eV. The atoms then move, by 7.2 amu^½ Å in mass-weighted distance, and give 0.66 eV to phonons, so the emission peaks at 1.16 eV. Of that relaxation, 0.08 eV is the correction for the cell's size, mostly for the ions' polarisation beyond it. The motion and its forces are only those within the cell. By the forces that set off that motion, the phonons' mean energy is 16 meV, and so the Huang–Rhys factor is 41. That makes the band 0.24 eV wide at half its height in the cold, and 0.44 eV at 300 K. The two states' parabolas cross 0.51 eV up, which is the classical barrier to capture without light. Any error in HSE06's gap passes into these energies. This capture is at the level (0/−1), 1.82 eV above the valence-band top and 0.73 eV below the conduction-band bottom. That isn't among the levels above, since the state at a charge of 0 misses being stable by 0.01 eV where it comes nearest. In that state, with one unpaired electron and 41% of the atoms' spin on one Ga, it has 2 Ga at 2.40 to 2.78 Å, where Se had 2 Ga at 2.36 Å, and lies 0.4 Å off the site. Stiff modes rule the phonons' mean energy, so the Huang–Rhys factor is a lower bound. The hole is taken from its band's edge, though by this method it first traps itself in this crystal, by 0.32 eV, which would lower the zero-phonon line by as much. In our tests in GaN, this method's emission peaks were 0.15 to 0.9 eV too low.", "Br₂ is taken as no richer than at 1000 K and 1 bar, and all else is at 0 K. With the Fermi level less than 0.56 eV above the valence-band top its energy is below zero, so it would form until it had pushed the Fermi level back.", "Only the nearest neighbours are listed, so longer bonds may be left out. HSE06 often makes so wide a gap too narrow, by a few tenths of an eV or, in the widest, by over 2 eV, so levels may lie further from one edge or both than is given, and one just inside the true gap may be missed. The edges' error also passes into the formation energies of charged states, and of those with a shallow or localised carrier."], "on_the_method": {"known_error": "Twenty donors' levels were 0.15 eV from measured ones on average, but the seven deeper than 0.1 eV were 0.4 off and the worst 1.4; formation energies were 0.5 eV off for Schottky and Frenkel pairs, nearly all in halides, and a like calculation of neutral oxygen vacancies was 0.8 eV off."}}, "run_times": {"this_property": ["Our DFT code, r²SCAN single point (34 atoms, 3×3×3 k-mesh): 56 s on 4 vCPUs (AMD EPYC).", "Our DFT code, r²SCAN single point (34 atoms, 54 k-points): 32 s on 16 vCPUs (AMD EPYC).", "Our DFT code, r²SCAN single point with band energies, 2 runs (34 atoms, 3×3×3 k-mesh): 30 s (bands at 11 k-points) and 41 s (bands at 25 k-points) on 16 vCPUs (AMD EPYC).", "Our DFT code, HSE06 single point with band energies (34 atoms, 2×2×2 k-mesh, bands at 3 k-points): 4.3 min on 32 vCPUs (AMD EPYC).", "Our DFT code, r²SCAN single point with band energies (34 atoms, 3×3×3 k-mesh, bands at 4 k-points): 23 s on 16 vCPUs (AMD EPYC).", "Our DFT code, r²SCAN DFPT Γ-point phonons, permittivity and Born charges with their ground state (34 atoms, 3×3×3 k-mesh, further k-points of its own for the field's response): 6.1 min on 16 vCPUs (AMD EPYC).", "pydefect, finite-size charge corrections, 12 runs: 2 to 4 s each on 4 vCPUs (Intel Xeon), summing to 28 s.", "Its runs, timed or not, include those on the perfect crystal, and any on an element, but not those behind its hull of competing phases."]}}